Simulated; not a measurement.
{"material": "amorphous SiO₂/largely crystalline HfO₂ with an oxide layer of 75% W and 25% Y", "family": "dipole layers between amorphous silica and largely crystalline hafnia", "design": {"dopant": "Y", "codopant": "W", "share": 75}, "added_cations_1e14_per_cm2": {"W": 5.44, "Y": 1.81}, "method": "Learned potentials made this structure. NEP89 quenched the two films, and PET-MAD relaxed them, and then, with every mass set to 25 u, melted the middle of the stack at 5000 K, held it at 3200 K for 4.5 ps, cooled it to 1400 K in 9 ps and then to 100 K, and relaxed it. r²SCAN at 500 eV (PAW, Γ point, dipole correction) then relaxed it for up to 12 steps, towards 0.12 eV/Å. Atoms tagged 0 stayed where the potentials put them, and those tagged 2 moved as one body. The undoped stacks' and crystalline oxides' values were calculated beforehand in the DFT code, with the same PAW files. A threshold shift is the vacuum step of a blank, which is the same stack with a layer of HfO₂, less this stack's.", "check_against_measurements": "This method missed its check: for six elements, differences between mean shifts were 0.32 V off, where 0.25 was allowed and predicting no change gives 0.44. That supports a large change's direction, and not its size. The other quantities are unchecked. No measured shift was compared for W. Measured with Y alone, in other stacks: −0.14 V for 0.1 nm of its oxide, and −0.22 V for 0.7 nm (Zheng et al., IEEE Transactions on Electron Devices, 2022).", "limits": "There is no silicon channel, gate metal or fixed charge, and the layer was put at the interface by hand. The potentials have no explicit long-range electrostatics. PET-MAD's energies favour large dipoles more than r²SCAN's do, so it probably exaggerates differences between layers. The slab's free faces can set its gap. The melt's height is fixed by an assumed volume for each oxide, which the added thickness mostly repeats.", "note": "This is one small glass. Its step scatters from glass to glass by 0.6 to 1.2 V, depending on the layer, so only the mean of many is a prediction. A state's shares are as the DFT code divides it among the atoms, and another division would give other shares.", "zero_of_the_shifts": "The blank only adds HfO₂ to HfO₂, which should shift nothing, yet its vacuum step lies 0.26 ± 0.05 V from that of the stack with no layer, for an unknown cause. So the zero of these shifts is unsure by about that much, and those from the blank were mostly more negative than the measured ones. This layer's mean shift is negative from the blank and positive from the stack with no layer, so the calculation doesn't show which way it moves a threshold.", "threshold_shift_of_all_cells_V": {"mean": -0.235, "standard_error": 0.076, "cells": 127, "mean_from_the_stack_with_no_layer": 0.027}, "r2SCAN": {"vacuum_step_hafnia_less_silica_eV": -1.648, "slab_gap_eV": 3.297, "highest_filled_state_shares": {"O": 0.96, "Si": 0.0, "Hf": 0.04, "W": 0.0, "Y": 0.0}, "lowest_empty_state_shares": {"O": 0.37, "Si": 0.0, "Hf": 0.03, "W": 0.6, "Y": 0.0}, "threshold_shift_V": 0.128, "largest_force_left_eV_per_angstrom": 0.09, "dopants": {"W": {"effective_coordination_number": 4.29, "oxygen_bond_angstrom": 1.825, "share_of_its_oxygens_on_Si": 0.12, "share_of_its_oxygens_on_Hf": 0.44}, "Y": {"effective_coordination_number": 4.98, "oxygen_bond_angstrom": 2.217, "share_of_its_oxygens_on_Si": 0.18, "share_of_its_oxygens_on_Hf": 0.45}}, "Si_O_Si_bridges": 46, "oxygens_on_one_Si": 4, "O_O_bonds": 0}, "structure_from_the_learned_potentials": {"cell_angstrom": [10.5, 10.5, 31.0], "elements": "O Si O Si O O O Si O O Si Si O O Si Si O Si O Si O O O O O O Si O O Si Si O Si O O O O O O O O O Si O Si Si Si Si O O O O O O O O Si Si O O O O Si Si O O Si O O O O Si O O Hf O Hf O O O O O O O Hf Hf O Hf O O O O O O O O O O O Hf O Hf O O O Hf Hf O Hf O Hf O O O O Hf O O O O O Hf Hf Hf O Hf O Hf O O O O O Hf Hf O Hf Hf Hf O Hf O Hf O O O O W W O O O W O O O O Y O O O Y O O W O O W O O O O W", "tags": "10011010111001110001011000111001110010000001100101111000100010110011111012112111111111122212211122222221211122212221212122211111222121122221112211111111111111111111111111111", "positions_angstrom": [[5.868, 2.248, 9.895], [8.084, 5.656, 6.865], [2.458, 1.23, 8.062], [0.302, 1.612, 12.198], [4.123, 6.013, 10.143], [4.621, 7.228, 5.77], [2.374, 3.076, 10.125], [8.967, 0.831, 7.45], [4.406, 6.973, 12.539], [5.554, 8.173, 10.669], [2.725, 3.383, 11.676], [7.81, 8.662, 7.067], [7.625, 8.585, 8.7], [8.343, 7.086, 10.641], [3.293, 6.324, 11.502], [6.49, 9.118, 9.751], [8.011, 5.58, 8.494], [2.859, 3.557, 6.032], [8.404, 7.239, 6.538], [8.317, 8.458, 11.47], [5.014, 1.647, 7.508], [9.781, 9.144, 11.211], [9.446, 2.439, 11.886], [6.356, 9.006, 6.435], [0.539, 3.223, 8.23], [4.599, 8.04, 8.234], [5.764, 2.522, 11.481], [9.115, 4.659, 10.713], [7.287, 7.882, 12.662], [5.016, 5.669, 6.184], [3.93, 6.607, 8.66], [7.722, 0.116, 13.83], [1.269, 7.383, 9.529], [2.634, 4.954, 12.07], [9.648, 1.973, 6.501], [4.716, 5.544, 7.762], [0.724, 0.706, 10.918], [10.43, 6.488, 9.218], [6.643, 5.344, 6.1], [5.637, 10.237, 9.024], [2.336, 6.854, 8.418], [2.965, 3.714, 7.644], [6.07, 1.26, 8.655], [5.954, 1.154, 12.277], [5.653, 8.032, 12.304], [10.417, 3.417, 6.711], [4.815, 8.59, 6.704], [9.12, 0.573, 14.498], [9.85, 0.458, 8.744], [7.459, 9.737, 10.89], [3.724, 1.708, 16.854], [1.612, 2.537, 12.528], [2.002, 7.222, 11.003], [3.967, 4.629, 5.438], [7.546, 1.38, 8.008], [0.984, 8.976, 9.309], [6.095, 0.214, 13.557], [3.644, 0.997, 6.919], [3.87, 9.921, 6.489], [9.304, 4.615, 6.48], [4.284, 3.022, 11.9], [1.226, 3.705, 5.729], [8.99, 5.935, 9.745], [8.572, 3.819, 11.991], [8.76, 9.914, 6.662], [3.258, 1.998, 5.673], [0.003, 10.078, 10.001], [5.321, 9.335, 13.195], [6.961, 3.539, 11.847], [7.079, 0.743, 16.48], [10.366, 0.667, 13.473], [2.073, 2.758, 8.596], [4.552, 4.078, 17.996], [3.226, 9.131, 23.741], [8.613, 3.742, 19.975], [8.551, 7.756, 21.898], [1.473, 8.016, 24.026], [1.636, 10.418, 21.679], [1.466, 2.445, 21.912], [2.66, 4.45, 15.808], [8.25, 0.037, 21.434], [6.792, 8.163, 20.045], [4.987, 5.22, 21.628], [8.347, 5.278, 21.281], [3.299, 1.053, 21.41], [3.251, 6.476, 21.424], [10.284, 2.516, 20.014], [10.224, 0.103, 25.129], [8.473, 4.201, 25.555], [4.972, 4.2, 25.562], [3.234, 7.89, 19.952], [8.475, 1.395, 25.504], [1.476, 9.455, 25.553], [4.95, 7.706, 21.94], [1.317, 8.858, 18.047], [1.432, 5.201, 21.755], [10.223, 9.131, 23.74], [8.472, 9.453, 25.555], [4.973, 6.644, 25.505], [3.225, 5.351, 25.131], [10.221, 1.354, 23.544], [3.226, 0.1, 25.132], [1.47, 6.645, 25.498], [8.524, 2.535, 21.846], [1.47, 1.396, 25.502], [10.252, 1.102, 21.467], [10.211, 6.312, 21.451], [10.318, 10.155, 20.057], [6.724, 0.101, 25.131], [3.226, 3.881, 23.74], [8.472, 2.765, 24.029], [5.583, 0.69, 18.508], [6.72, 3.882, 23.742], [3.225, 1.354, 23.549], [4.974, 9.452, 25.558], [1.521, 3.756, 20.328], [6.718, 6.605, 23.549], [10.432, 5.001, 19.693], [6.721, 9.132, 23.739], [6.025, 5.6, 19.447], [10.223, 6.603, 23.545], [8.472, 8.016, 24.029], [6.722, 5.35, 25.133], [1.494, 8.984, 20.152], [4.943, 2.514, 21.915], [8.619, 8.994, 20.195], [8.216, 10.4, 18.614], [2.058, 1.25, 17.862], [1.476, 4.203, 25.555], [3.225, 6.604, 23.548], [4.977, 1.395, 25.507], [1.799, 3.317, 18.131], [8.475, 6.642, 25.499], [4.854, 3.856, 20.144], [6.599, 6.601, 21.387], [10.225, 3.879, 23.74], [4.974, 8.014, 24.03], [1.475, 2.765, 24.028], [10.224, 5.351, 25.128], [3.1, 5.075, 19.865], [6.667, 1.358, 21.448], [5.078, 0.069, 21.099], [4.973, 2.764, 24.032], [6.722, 1.356, 23.547], [6.639, 5.075, 16.28], [3.239, 2.517, 20.024], [5.282, 0.781, 14.827], [5.802, 5.939, 17.613], [10.015, 6.123, 17.926], [1.731, 0.108, 16.138], [9.662, 7.734, 17.239], [6.712, 2.896, 20.047], [0.644, 9.182, 16.418], [8.765, 4.467, 13.442], [10.02, 5.133, 16.443], [1.454, 6.017, 17.88], [10.184, 7.57, 19.822], [8.446, 4.086, 15.451], [9.025, 1.949, 15.397], [1.411, 7.72, 21.837], [2.756, 0.078, 19.374], [4.938, 9.154, 19.271], [8.402, 5.464, 18.48], [4.055, 6.375, 17.223], [5.153, 0.577, 16.748], [4.492, 9.471, 16.944], [10.5, 1.033, 17.69], [8.688, 1.09, 17.37], [1.205, 8.021, 15.32], [8.394, 2.752, 17.954], [9.474, 10.031, 15.758], [6.328, 7.583, 17.579], [2.844, 4.81, 17.446]]}, "structure_after_r2SCAN": {"cell_angstrom": [10.5, 10.5, 31.0], "elements": "O Si O Si O O O Si O O Si Si O O Si Si O Si O Si O O O O O O Si O O Si Si O Si O O O O O O O O O Si O Si Si Si Si O O O O O O O O Si Si O O O O Si Si O O Si O O O O Si O O Hf O Hf O O O O O O O Hf Hf O Hf O O O O O O O O O O O Hf O Hf O O O Hf Hf O Hf O Hf O O O O Hf O O O O O Hf Hf Hf O Hf O Hf O O O O O Hf Hf O Hf Hf Hf O Hf O Hf O O O O W W O O O W O O O O Y O O O Y O O W O O W O O O O W", "tags": "10011010111001110001011000111001110010000001100101111000100010110011111012112111111111122212211122222221211122212221212122211111222121122221112211111111111111111111111111111", "positions_angstrom": [[5.899, 2.175, 9.952], [8.084, 5.656, 6.865], [2.458, 1.23, 8.062], [0.36, 1.659, 12.156], [4.143, 6.045, 10.152], [4.621, 7.228, 5.77], [2.405, 3.107, 10.113], [8.967, 0.831, 7.45], [4.416, 7.046, 12.55], [5.585, 8.187, 10.678], [2.779, 3.421, 11.657], [7.81, 8.662, 7.067], [7.625, 8.585, 8.7], [8.353, 7.089, 10.649], [3.318, 6.368, 11.51], [6.502, 9.131, 9.747], [8.011, 5.58, 8.494], [2.859, 3.557, 6.032], [8.404, 7.239, 6.538], [8.335, 8.473, 11.462], [5.014, 1.647, 7.508], [9.794, 9.169, 11.213], [9.478, 2.47, 11.918], [6.356, 9.006, 6.435], [0.539, 3.223, 8.23], [4.599, 8.04, 8.234], [5.823, 2.55, 11.517], [9.18, 4.661, 10.679], [7.32, 7.91, 12.669], [5.016, 5.669, 6.184], [3.93, 6.607, 8.66], [7.844, 0.15, 13.928], [1.269, 7.383, 9.527], [2.695, 4.983, 12.078], [9.648, 1.973, 6.501], [4.716, 5.544, 7.762], [0.746, 0.744, 10.876], [10.43, 6.488, 9.218], [6.643, 5.344, 6.1], [5.637, 10.237, 9.024], [2.336, 6.854, 8.418], [2.965, 3.714, 7.644], [6.07, 1.26, 8.655], [6.078, 1.302, 12.479], [5.684, 8.082, 12.313], [10.417, 3.417, 6.711], [4.815, 8.59, 6.704], [9.254, 0.707, 14.468], [9.85, 0.458, 8.744], [7.475, 9.756, 10.886], [4.046, 2.003, 16.97], [1.659, 2.58, 12.502], [2.007, 7.23, 11.0], [3.967, 4.629, 5.438], [7.546, 1.38, 8.008], [0.984, 8.976, 9.309], [6.201, 0.244, 13.665], [3.644, 0.997, 6.919], [3.87, 9.921, 6.489], [9.304, 4.615, 6.48], [4.329, 3.037, 11.885], [1.226, 3.705, 5.729], [8.994, 5.944, 9.736], [8.611, 3.86, 11.961], [8.76, 9.914, 6.662], [3.258, 1.998, 5.673], [0.016, 10.09, 9.994], [5.408, 9.416, 13.174], [7.006, 3.614, 11.779], [7.206, 1.382, 16.539], [10.478, 0.695, 13.43], [2.073, 2.758, 8.596], [4.69, 4.382, 18.002], [3.298, 9.63, 23.681], [8.701, 4.212, 19.844], [8.61, 8.244, 21.835], [1.546, 8.515, 23.967], [1.676, 10.911, 21.686], [1.564, 2.955, 21.844], [3.076, 4.887, 15.747], [8.269, 0.521, 21.279], [6.904, 8.555, 19.896], [5.091, 5.726, 21.572], [8.458, 5.756, 21.173], [3.323, 1.552, 21.393], [3.328, 6.919, 21.38], [10.38, 3.014, 19.972], [10.296, 0.602, 25.07], [8.545, 4.7, 25.496], [5.044, 4.699, 25.503], [3.236, 8.304, 19.947], [8.548, 1.894, 25.445], [1.548, 9.954, 25.493], [5.053, 8.229, 21.819], [1.475, 9.23, 18.058], [1.514, 5.685, 21.659], [10.295, 9.63, 23.68], [8.545, 9.952, 25.496], [5.045, 7.143, 25.446], [3.297, 5.85, 25.072], [10.293, 1.853, 23.485], [3.298, 0.599, 25.072], [1.543, 7.144, 25.438], [8.593, 3.003, 21.795], [1.542, 1.895, 25.442], [10.308, 1.604, 21.417], [10.286, 6.803, 21.381], [10.389, 10.646, 20.047], [6.796, 0.6, 25.072], [3.298, 4.38, 23.681], [8.544, 3.264, 23.97], [5.898, 0.99, 18.715], [6.792, 4.381, 23.682], [3.298, 1.853, 23.49], [5.046, 9.951, 25.499], [1.62, 4.244, 20.227], [6.79, 7.104, 23.49], [10.546, 5.487, 19.576], [6.793, 9.632, 23.68], [6.225, 6.014, 19.394], [10.296, 7.102, 23.485], [8.544, 8.515, 23.969], [6.794, 5.849, 25.074], [1.538, 9.453, 20.153], [5.011, 3.04, 21.842], [8.703, 9.452, 20.088], [8.499, 10.652, 18.364], [2.302, 1.75, 17.899], [1.549, 4.702, 25.495], [3.297, 7.103, 23.488], [5.049, 1.894, 25.448], [1.98, 3.802, 18.022], [8.547, 7.141, 25.44], [4.968, 4.322, 20.103], [6.713, 7.062, 21.313], [10.297, 4.378, 23.68], [5.046, 8.513, 23.971], [1.548, 3.264, 23.968], [10.297, 5.85, 25.069], [3.234, 5.53, 19.805], [6.732, 1.838, 21.376], [5.1, 0.559, 21.25], [5.045, 3.263, 23.972], [6.794, 1.855, 23.488], [6.732, 5.209, 16.212], [3.313, 2.951, 19.923], [5.439, 0.665, 15.015], [6.202, 6.321, 17.525], [10.234, 6.415, 17.725], [1.979, 0.537, 16.197], [9.947, 8.017, 17.052], [6.818, 3.364, 19.974], [0.938, 9.565, 16.396], [8.797, 4.568, 13.382], [10.207, 5.388, 16.278], [1.637, 6.403, 17.756], [10.272, 8.078, 19.795], [8.546, 4.31, 15.405], [9.21, 2.15, 15.286], [1.465, 8.204, 21.822], [2.869, 0.511, 19.418], [4.98, 9.58, 19.566], [8.538, 5.799, 18.285], [4.425, 6.782, 17.275], [5.426, 0.832, 16.944], [4.801, 9.715, 17.255], [10.748, 1.514, 17.692], [8.967, 1.465, 17.258], [1.601, 8.451, 15.305], [8.648, 3.116, 17.897], [9.702, 10.327, 15.804], [6.929, 7.817, 17.183], [3.149, 5.258, 17.393]]}, "run_times": ["melt and quench of 2 cells with the learned potential PET-MAD, 64 runs (173 atoms): 2,105 to 6,368 s each on 4 vCPUs (AMD EPYC, Intel Xeon).", "r²SCAN relaxation, 128 runs (173 atoms): 142 to 796 s each on 16 vCPUs (AMD EPYC, Intel Xeon).", "HSE06 single point, 4 runs (173 atoms): 520 to 941 s each on 16 vCPUs (AMD EPYC, Intel Xeon)."]}